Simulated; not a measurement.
{"formula": "Cs2AgBiCl6", "space_group": "Fm-3m", "property": "Seebeck coefficient against doping and temperature", "of": {"carriers": "holes"}, "method": {"name": "Boltzmann equation at a constant relaxation time, on HSE06's bands with spin–orbit coupling, as our own script fitted them to its levels and r²SCAN's", "program": "The DFT code and BoltzTraP2 26.3.1", "known_error": "In our only tests with gaps over 1 eV in r²SCAN, on three oxides and TiCoSb, whose gaps reach 2.2 eV, it fell short of all 14 measured coefficients, typically by a third."}, "notes": ["BoltzTraP2 interpolated the bands from 92 k-points that symmetry leaves distinct, and misses further points near the edges by about 1 meV.", "Each mass is that of one parabolic band with as many holes and the same conductivity or Seebeck coefficient.", "While one sign of carrier conducts, the coefficient depends on how the relaxation time changes with energy, and not on its length. The second set of values has scattering in proportion to the density of states, which in doped crystals missed measurements by more, nearly always falling short, and sometimes had the wrong sign.", "The highest power factor is sought among the dopings of 10¹⁷ to 10²¹ per cm³ that give the coefficient the carriers' own sign, and leave the Fermi level within 0.5 eV of the gap.", "Doping only moves the Fermi level in the static crystal's bands, which is crude at 10²¹ per cm³. Phonon drag and polarons are left out, and whether the crystal can be so doped or so heated isn't calculated.", "The remaining notes are on the crystal's structure and ground state.", "r²SCAN+rVV10 puts Cu's and Ag's filled d levels too high, so such a compound's gap is typically 1 to 2 eV too narrow, and can close.", "With spin–orbit coupling a gap in r²SCAN+rVV10 is usually too narrow, so it needn't be nearer the real one than the gap without."], "values": {"net_doping_per_cm3": [1e+18, 1e+19, 1e+20, 1e+21], "seebeck_coefficient_microvolt_per_K": {"300 K": [511, 316, 146, 30], "600 K": [613, 415, 225, 58], "900 K": [659, 461, 265, 79]}, "seebeck_coefficient_with_scattering_by_density_of_states_microvolt_per_K": {"300 K": [444, 250, 89, 33], "600 K": [553, 356, 177, 60], "900 K": [619, 421, 233, 80]}, "conductivity_over_relaxation_time_1e18_per_ohm_m_s": {"300 K": [0.066, 0.66, 6.3, 54], "600 K": [0.061, 0.61, 6.0, 52], "900 K": [0.058, 0.58, 5.7, 50]}, "fermi_level_below_the_valence_band_top_eV": {"300 K": [-0.09, -0.02, 0.06, 0.27], "600 K": [-0.23, -0.11, 0.02, 0.27], "900 K": [-0.4, -0.22, -0.03, 0.26]}, "conductivity_mass_in_electron_masses": {"300 K": [0.42, 0.43, 0.44, 0.52], "600 K": [0.46, 0.46, 0.47, 0.54], "900 K": [0.49, 0.49, 0.49, 0.56]}, "seebeck_mass_in_electron_masses": {"300 K": [1.1, 1.2, 1.3, 1.0], "600 K": [1.3, 1.3, 1.3, 0.98], "900 K": [1.2, 1.2, 1.2, 0.92]}, "highest_power_factor_over_relaxation_time_1e10_W_per_m_K2_s": {"300 K": 15, "600 K": 36, "900 K": 51}, "doping_at_that_power_factor_per_cm3": {"300 K": 2e+20, "600 K": 3e+20, "900 K": 3e+20}, "seebeck_coefficient_at_that_power_factor_microvolt_per_K": {"300 K": 102, "600 K": 153, "900 K": 168}, "gap_of_these_bands_eV": 2.26}, "structure": {"cell": {"a": 10.719}, "sites": [["Cs", "8c", 0.25, 0.25, 0.25], ["Ag", "4a", 0, 0, 0], ["Bi", "4b", 0.5, 0.5, 0.5], ["Cl", "24e", 0.2486, 0, 0]], "relaxed_in": "r²SCAN+rVV10", "starting_structure": "a measured one from the Crystallography Open Database"}, "ground_state": {"method": "r²SCAN+rVV10", "program": "dft", "energy_above_hull_meV_per_atom": 0, "magnetic_order": "none"}, "notes_on_the_results": {"notes": ["The bands are r²SCAN's, corrected by a fit to HSE06's own levels at 35 k-points. Near the edges the fit misses a point that is left out of it by about 1 meV, on average.", "The bands have a gap of 2.26 eV, against a gap of 1.71 eV in r²SCAN with spin–orbit coupling.", "Within 0.3 eV of their top, the valence bands have maxima at X (3 valleys). Valleys with a barrier of under 15 meV between them count as one."]}, "run_times": {"this_property": ["r²SCAN single point, 2 runs (10 atoms): 6 s (3×3×3 k-mesh) and 7 s (5×5×5 k-mesh) on 4 vCPUs (Intel Xeon).", "r²SCAN single point with band energies, 2 runs (10 atoms, 3×3×3 k-mesh): 5 s (bands at 14 k-points) and 8 s (bands at 22 k-points) on 4 vCPUs (Intel Xeon).", "r²SCAN+SOC single point with band energies, 3 runs (10 atoms, 3×3×3 k-mesh): from 8 s (bands at 10 k-points) to 30 s (bands at 63 k-points) on 16 vCPUs (AMD EPYC), summing to 58 s.", "r²SCAN+SOC single point with band energies, 2 runs (10 atoms, 3×3×3 k-mesh): 13 s (bands at 4 k-points) and 14 s (bands at 3 k-points) on 4 vCPUs (AMD EPYC).", "Gaussian-process model of a hybrid's correction to the bands, 3 runs: 1 to 2 s each on 4 vCPUs (AMD EPYC), summing to 4 s.", "HSE06+SOC single point with band energies, 2 runs (10 atoms, 16 k-points, light settings): 61 s (bands at 14 k-points) and 77 s (bands at 18 k-points) on 16 vCPUs (AMD EPYC).", "BoltzTraP2, band interpolation and Boltzmann transport (10 atoms, 3 bands, 92 irreducible k-points): 3 s on 4 vCPUs (AMD EPYC).", "BoltzTraP2, band interpolation and search for valleys (10 atoms, 3 bands, 92 irreducible k-points): 2 s on 4 vCPUs (AMD EPYC).", "Together these used 56 vCPU-minutes."]}}